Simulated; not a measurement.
{"formula": "Ba3PaF10", "space_group": "Cmcm", "property": "orbital make-up of the electronic states", "method": {"name": "r²SCAN, with Löwdin's projections of the states", "program": "our DFT code", "known_error": "In our tests on 61 crystals, our DFT code and VASP agreed within 0.05 eV on a centre and 1 point on a share nine times in ten, but another choice of orbitals often changes a share by 10 to 60% of itself, and typically moves a centre by 0.1 eV, or by 0.3 for an early metal's d and 0.7 for a metal's p."}, "notes": ["Our DFT code projects the states on free atoms' orbitals, made orthogonal by Löwdin's method, and our own script averages over energy, so counts and shares are approximate.", "A shell's centre is the mean energy of the middle 80% of its filled states, over all its element's atoms, and its marks are the means around their 10% and 90% points. Its count includes its share of the bonds, so a formally empty shell has one too.", "What a shell has below the lowest energy that is counted, as in the 2s bands of N, O and F, is left out, so its count can be short.", "Energies are from the valence-band top, and states are counted down to −12 eV, or −17 for Ba 5p. A shell may have gaps between its marks, so its centre is a mean and needn't be a level. Weight in a distant band can pull a mark far out, and the centre too.", "In reality the 5f states of Pa are much changed by spin–orbit coupling and by correlation, which are left out, so their figures are only a rough guide.", "The shares of the highest filled and the lowest empty state are means over any states that are degenerate with them. Those within 0.3 eV can differ, since a flatter band nearby can outweigh that state.", "The rest of the states lies in shells that aren't named, such as most elements' outer s, or in no orbital, as between the atoms. Most metals' empty p shells aren't projected on, so their neighbours' counts and shares take in part of that weight.", "The empty d shell of Ba is projected on for the shares, and not for the counts.", "The d shells of Ba and Pa are wide enough to take in part of the neighbours' states, so their weight in the filled states can be too high.", "These states are calculated without spin–orbit coupling, which would split Ba 5p.", "The remaining notes are on the crystal's structure and ground state.", "Few compounds of Pa have been made, so a missing competing phase is likelier than usual.", "A partly filled 5f shell has several states in r²SCAN, and a calculation can end in one that is up to 0.1 eV per atom above the lowest, with another gap and another ranking of the magnetic orders.", "r²SCAN puts the filled 5f levels of protactinium too high and the empty ones too low, so the real gap may be much wider than r²SCAN's, as it was by 1.5 to 2 eV in our tests of three dioxides.", "With spin–orbit coupling a gap in r²SCAN is usually too narrow, so it needn't be nearer the real one than the gap without.", "r²SCAN can choose the wrong magnetic order, or give one to a crystal that really has none."], "caution": "The crystal's structure or ground state is in some doubt; see the notes after the results.", "values": {"filled_shells": {"Ba 5p": {"electrons_per_atom": 5.9, "centre_eV": -13.72, "lower_mark_eV": -13.9, "upper_mark_eV": -12.5}, "Pa 6d": {"electrons_per_atom": 1.1, "centre_eV": -7.58, "lower_mark_eV": -8.0, "upper_mark_eV": -6.8}, "Pa 5f": {"electrons_per_atom": 1.6, "centre_eV": -2.63, "lower_mark_eV": -7.0, "upper_mark_eV": 0.0}, "F 2p": {"electrons_per_atom": 5.6, "centre_eV": -6.42, "lower_mark_eV": -7.6, "upper_mark_eV": -5.6}}, "shares_within_0.3_eV_of_the_valence_band_top_percent": {"Pa 5f": 94, "F 2p": 5, "the rest": 1}, "shares_within_0.3_eV_of_the_conduction_band_bottom_percent": {"Pa 5f": 93, "F 2p": 4, "Pa 6d": 1, "the rest": 1}, "shares_of_the_highest_filled_state_percent": {"Pa 5f": 94, "F 2p": 5, "the rest": 1}, "shares_of_the_lowest_empty_state_percent": {"Pa 5f": 94, "F 2p": 4, "Pa 6d": 1, "the rest": 1}, "other_spins_edge_below_the_valence_band_top_eV": 5.35, "other_spins_edge_above_the_conduction_band_bottom_eV": 0.62, "top_and_bottom_have_opposite_spins": false}, "structure": {"cell": {"a": 11.175, "b": 13.481, "c": 6.284}, "sites": [["Ba", "4c", 0, 0.1088, 0.25], ["Ba", "8g", 0.219, 0.3898, 0.25], ["Pa", "4c", 0, 0.6779, 0.25], ["F", "8e", 0.1356, 0, 0], ["F", "8f", 0, 0.4048, 0.0532], ["F", "8g", 0.1768, 0.5912, 0.25], ["F", "16h", 0.1232, 0.2267, 0.5238]], "relaxed_in": "r²SCAN", "starting_structure": "a guess, made by putting other elements into another crystal's structure, and relaxing or resizing it with learned potentials"}, "ground_state": {"method": "r²SCAN", "program": "our DFT code", "energy_above_hull_meV_per_atom": 0, "magnetic_order": "ferromagnetic", "kind_of_order_is_decided_in_this_method": false}, "notes_on_the_results": {"notes": ["The highest energy at which Ba 5p holds most of the states is −13.26 eV, and the next band begins 5.10 eV above that.", "The remaining notes are on the crystal's structure and ground state.", "The ground state's moments on protactinium are the spins alone, without the orbital moments that spin–orbit coupling brings. The real moments on protactinium, and their order, may be quite different, or they may vanish.", "The magnetic order is undecided, since the lowest states are too close to rank with confidence."]}, "run_times": {"this_property": ["Our DFT code, r²SCAN single point with density of states, 2 runs (28 atoms, 80 k-points, 441-point k-mesh for the density of states, spin-polarised): 1.9 to 3.2 min each on 16 vCPUs (Intel Xeon).", "Of these, the runs added for the analysis of the shells (methods run: r²SCAN) used 30 vCPU-minutes.", "Of these, the runs added for the analysis of the band edges (methods run: r²SCAN) used 51 vCPU-minutes.", "A calculation may also rest on runs that weren't added for it."]}}